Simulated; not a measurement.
{"formula": "CdSnGeAsP", "space_group": "P1", "property": "plasma frequency and Fermi velocity", "method": {"name": "r²SCAN", "program": "The DFT code and BoltzTraP2 26.3.1", "known_error": "In our tests on 28 metals, its plasma frequencies missed the measured ones by 13% in the median and were mostly too high, most of all in the magnets Fe and FeSn, at 1.7 and 2.6 times the measured."}, "notes": ["BoltzTraP2 interpolated the bands from 2450 irreducible k-points. The sums over the Fermi surface are at 300 K, without spin–orbit coupling. The plasma frequency is Drude's, unscreened. All electrons are taken to have one mean free path λ, which isn't calculated. Correlations that make electrons heavier are left out."], "caution": "Some of these results are doubtful; see the notes after them.", "structure": {"cell": {"a": 3.906, "b": 5.083, "c": 6.59, "alpha": 112.63, "beta": 90.16, "gamma": 91.12}, "sites": [["Cd", "1a", 0, 0, 0], ["Sn", "1a", 0.7587, 0.5155, 0.3243], ["Ge", "1a", 0.255, 0.2262, 0.7184], ["As", "1a", 0.2666, 0.8696, 0.3354], ["P", "1a", 0.7656, 0.5148, 0.7161]], "relaxed_in": "r²SCAN", "starting_structure": "a calculated one from the Alexandria database"}, "values": {"plasma_frequency_eV": 0.57, "rms_fermi_velocity_1e5_m_per_s": 2.81, "resistivity_times_mean_free_path_1e-16_ohm_m2": 453, "lowest_plasma_frequency_eV": 0.45, "highest_plasma_frequency_eV": 0.68, "resistivity_times_mean_free_path_along_best_axis_1e-16_ohm_m2": 325, "resistivity_times_mean_free_path_along_worst_axis_1e-16_ohm_m2": 665}, "ground_state": {"method": "r²SCAN", "program": "dft", "energy_above_hull_meV_per_atom": 99, "magnetic_order": "none"}, "notes_on_the_results": {"notes": ["The plasma frequency is 0.68 eV normal to the ab plane, 0.55 at 5° from [1−10] and 0.45 at 20° from [110], with a root mean square of 0.57. On their own k-mesh, these sums have 0.038 states per eV and atom at the Fermi level.", "The resistivity times λ is 325 × 10⁻¹⁶ Ω m² normal to the ab plane, 488 at 12° from [1−10] and 665 at 25° from the normal to the bc plane, with a harmonic mean of 453.", "In this method it has few carriers, whose number rests on a slight overlap of the bands, so these figures are only rough.", "The remaining notes are on the crystal's structure and ground state.", "The ground state's bands, in r²SCAN, touch or overlap only slightly, and that functional can close a real gap."]}, "run_times": {"this_property": ["r²SCAN single point with band energies, 5 runs (5 atoms, 350 k-points): from 12 s (bands at 320 k-points) to 37 s (bands at 2,450 k-points) on 16 vCPUs (AMD EPYC), summing to 94 s.", "BoltzTraP2, band interpolation and Boltzmann transport, 3 runs (5 atoms, 2 bands): from 3 s (326 irreducible k-points) to 28 s (2,450 irreducible k-points) on 4 vCPUs (AMD EPYC), summing to 36 s.", "Together these used 27 vCPU-minutes."]}}